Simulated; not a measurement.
{"formula": "V5Mo3", "space_group": "P4/mmm", "property": "Bader charges", "method": {"name": "r²SCAN, with Bader's analysis of the density", "program": "our DFT code", "known_error": "In our tests on over 100 crystals, our DFT code's and VASP's mean charges of an element differed by 0.01 e in the median, and by about 0.3 e at most, in perchlorates, where our DFT code's match a calculation with all the electrons."}, "notes": ["Sites are numbered by element in the order of the structure's list, and are given only where an element's atoms differ by 0.05 e or more.", "A Bader charge is not an oxidation state: in a salt it's usually smaller, and in an alloy it also counts how the atoms share the space.", "Our own script averages the atoms' charges, and gives any maximum of the density on a bond between two like atoms of a non-metal or metalloid to those atoms.", "Electrons between the atoms, as in an electride, count as an atom's unless the density has a maximum there."], "structure": {"cell": {"a": 3.045, "c": 12.1}, "sites": [["V", "1a", 0, 0, 0], ["V", "2g", 0, 0, 0.2502], ["V", "2h", 0.5, 0.5, 0.3759], ["Mo", "1b", 0, 0, 0.5], ["Mo", "2h", 0.5, 0.5, 0.1272]], "relaxed_in": "r²SCAN", "starting_structure": "a calculated one from the Open Quantum Materials Database"}, "values": {"mean_charges_e": {"V": 0.45, "Mo": -0.76}, "charges_of_unlike_sites_e": {"V1": 0.64, "V2": 0.41, "V3": 0.41, "Mo1": -0.81, "Mo2": -0.73}, "mean_basin_volumes_Å3": {"V": 11.6, "Mo": 18.0}}, "ground_state": {"method": "r²SCAN", "program": "our DFT code", "energy_above_hull_meV_per_atom": 12, "magnetic_order": "none"}, "run_times": {"this_property": ["Our DFT code, r²SCAN single point with Bader charges (8 atoms, 768 k-points): 27 s on 4 vCPUs (AMD EPYC)."]}}